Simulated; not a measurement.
{"formula": "CuGaSeS", "space_group": "I2_12_12_1", "property": "point defect", "of": {"defect": "Se on S's site"}, "method": {"name": "DD-RSH-CAM supercell at one k-point, with the atoms held where r²SCAN left them after a search in PBEsol, and corrected for its size", "program": "VASP 6.6.1, with our DFT code for the band gap and the permittivities, and pydefect 0.10.1 for the correction", "known_error": "This sort of defect wasn't checked systematically, but donors' levels deeper than 0.1 eV were 0.4 eV from measured ones on average, and anion vacancies' 0.2 eV."}, "notes": ["Charges from +2 to −2 were calculated, in a supercell of 48 atoms whose images lie 10.2 Å apart. There, at one mean-value k-point, away from Γ, VASP relaxed 15 defect structures with PBEsol, and then, with r²SCAN, the best at each charge that the defect held. A relaxation stops, often at its first step in the second functional, once it is predicted to gain under 4 meV more in the first or 8 meV in the second, and that gain is counted. One that runs out of steps may have up to 50 meV left. The size correction (after Kumagai and Oba) uses a static permittivity of 10.4 to 11.2 by axis.", "An electron that might trap itself beside it wasn't sought. Only the nearest neighbours are listed, so longer bonds may be left out.", "The remaining notes are on the crystal's structure and ground state.", "r²SCAN puts Cu's and Ag's filled d levels too high, so such a compound's gap is typically 0.6 to 1.1 eV too narrow, and can close."], "values": {"host_band_gap_eV": 2.3, "stable_charges": [0], "transition_levels": []}, "structure": {"cell": {"a": 5.437, "b": 5.477, "c": 10.821}, "sites": [["Cu", "4c", 0, 0.25, 0.1101], ["Ga", "4c", 0, 0.25, 0.6216], ["Se", "4a", 0.7593, 0, 0.25], ["S", "4b", 0.25, 0.9949, 0]], "relaxed_in": "r²SCAN", "starting_structure": "a calculated one from the Materials Project"}, "ground_state": {"method": "r²SCAN", "program": "our DFT code", "energy_above_hull_meV_per_atom": 8, "magnetic_order": "none"}, "notes_on_the_results": {"notes": ["VASP then ran DD-RSH-CAM on one of the defect's structures and on the perfect cell, with the atoms held. Those are the states that were stable in r²SCAN or might become so, and the hybrid hasn't tested any other charge. The valence-band top is the perfect cell's highest level, moved by r²SCAN's step from its k-point to the true top, and the gap of 2.3 eV is DD-RSH-CAM's by our DFT code. DD-RSH-CAM's share of exact exchange falls from 100% at short range to 12% at long range, which is the inverse of the crystal's electronic permittivity, and is half way between at 0.4 Å. In our tests DD-RSH-CAM gives Cu₂O its measured gap, but makes those of CuCl, CuBr and CuI 0.5 to 0.8 eV too wide.", "The defect is neutral at every Fermi level, with no level found in the gap. No positive state was found to be stable in the gap. No negative state was found to be stable in the gap.", "Counting from the valence-band top, the study from r²SCAN's energies, in HSE06's gap of 1.7 eV, has no level in the gap.", "At a charge of 0, it has 2 Cu at 2.40 Å and 2 Ga at 2.41 Å, where S had 2 Cu at 2.28 Å and 2 Ga at 2.32 Å."]}, "run_times": {"this_property": ["Our DFT code, r²SCAN DFPT permittivity and Born charges with their ground state (8 atoms, 128 k-points, 10×10×10 k-mesh for the density and further k-points of its own for the field's response): 82 s on 16 vCPUs (AMD EPYC).", "Our DFT code, RPA@r²SCAN dielectric matrix at one q-point with its ground state (8 atoms, 4 k-points, 672 empty bands, 150 eV screening cutoff): 14 s on 16 vCPUs (AMD EPYC).", "Our DFT code, DD-RSH-CAM single point (8 atoms, 5×5×5 k-mesh): 95 s on 16 vCPUs (AMD EPYC).", "Our DFT code, DD-RSH-CAM's screened stand-in single point with band energies (8 atoms, 5×5×5 k-mesh, bands at 1 k-point): 87 s on 16 vCPUs (AMD EPYC).", "Our DFT code, r²SCAN single point (8 atoms, 72 k-points): 7 s on 4 vCPUs (Intel Xeon 6975P-C).", "Our DFT code, HSE06 single point with band energies (8 atoms, 5×5×5 k-mesh, bands at 1 k-point): 80 s on 16 vCPUs (AMD EPYC).", "Our DFT code, r²SCAN single point with band energies (8 atoms, 128 k-points, bands at 4 k-points): 19 s on 4 vCPUs (AMD EPYC).", "Our DFT code, r²SCAN DFPT Γ-point phonons, permittivity and Born charges with their ground state (8 atoms, 128 k-points, 10×10×10 k-mesh for the density and further k-points of its own for the field's response): 81 s on 16 vCPUs (AMD EPYC).", "pydefect, finite-size charge corrections, 12 runs: 2 to 5 s each on 4 vCPUs, summing to 35 s.", "Its runs, timed or not, include those on the perfect crystal, and the semilocal search for the defect's structures."]}}